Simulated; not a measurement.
{"formula": "NiSiO3", "space_group": "C2/c", "property": "electric field gradients and quadrupole couplings", "method": {"name": "r²SCAN+U (U = 2.4 eV on Ni)", "program": "our DFT code", "known_error": "In our tests on 74 crystals, none a known magnet or with a U, 83 quadrupole couplings lay typically 10% from the measured ones, but small ones can be far off, and in four salts with nearly degenerate d orbitals Fe's Mössbauer splittings were mostly 1.6 to 3 times too large."}, "notes": ["The gradients are for atoms at rest. Vzz is the tensor's principal value of largest size. A coupling is the size of eQVzz/h, for the isotope's tabulated quadrupole moment Q (Stone, IAEA, INDC(NDS)-0833, 2021). A site's number counts its element's sites in the structure's order.", "The gradients are those of the magnetic state, whose order, uneven filling of the orbitals or slight distortion can give a site a gradient or an asymmetry that the structure's symmetry forbids. Where it makes a site's atoms differ, the largest is given. An NQR line leaves out the hyperfine field of that order, which would split it.", "The remaining notes are on the crystal's structure and ground state.", "In our tests on oxides of divalent Mn or Ni, the gap in r²SCAN with a U was mostly too narrow, by up to 1.8 eV.", "r²SCAN+U can choose the wrong magnetic order, or give one to a crystal that really has none."], "caution": "Some of these results are doubtful; see the notes after them.", "values": {"sites": {"Ni1": {"Vzz_1e21_V_per_m2": -1.39, "asymmetry": 0.12, "isotope": "61Ni", "quadrupole_coupling_size_MHz": 5.43, "highest_NQR_line_MHz": 2.72}, "Ni2": {"Vzz_1e21_V_per_m2": -8.37, "asymmetry": 0.14, "isotope": "61Ni", "quadrupole_coupling_size_MHz": 32.8, "highest_NQR_line_MHz": 16.4}, "Si": {"Vzz_1e21_V_per_m2": -3.28, "asymmetry": 0.39}, "O1": {"Vzz_1e21_V_per_m2": 4.17, "asymmetry": 0.14, "Vzz_axis": "towards a neighbouring Si", "isotope": "17O", "quadrupole_coupling_size_MHz": 2.58, "highest_NQR_line_MHz": 0.772}, "O2": {"Vzz_1e21_V_per_m2": -5.99, "asymmetry": 0.79, "Vzz_axis": "at 80° to its shortest bond (to Si)", "isotope": "17O", "quadrupole_coupling_size_MHz": 3.71, "highest_NQR_line_MHz": 1.01}, "O3": {"Vzz_1e21_V_per_m2": 7.96, "asymmetry": 0.72, "Vzz_axis": "at 21° to its shortest bond (to Si)", "isotope": "17O", "quadrupole_coupling_size_MHz": 4.93, "highest_NQR_line_MHz": 1.36}}}, "structure": {"cell": {"a": 10.001, "b": 8.779, "c": 5.296, "beta": 112.58}, "sites": [["Ni", "4e", 0, 0.0949, 0.25], ["Ni", "4e", 0, 0.7449, 0.25], ["Si", "8f", 0.2063, 0.4099, 0.2017], ["O", "8f", 0.1177, 0.0913, 0.6648], ["O", "8f", 0.123, 0.2506, 0.1537], ["O", "8f", 0.1512, 0.475, 0.8856]], "relaxed_in": "r²SCAN+U (U = 2.4 eV on Ni)", "starting_structure": "a calculated one from the Open Quantum Materials Database"}, "ground_state": {"method": "r²SCAN+U", "program": "our DFT code", "energy_above_hull_meV_per_atom": 21, "magnetic_order": "antiferromagnetic"}, "notes_on_the_results": {"notes": ["By Löwdin's projections, O1's p orbital along the axis of Vzz holds 1.67 electrons, and the two across it 1.78 each on average; O2's p orbital along the axis of Vzz holds 1.83 electrons, and the two across it 1.71 each on average; O3's p orbital along the axis of Vzz holds 1.60 electrons, and the two across it 1.81 each on average. These counts move charge from anions to cations, so they compare only between sites with like neighbours, and to about 0.03 electron. In our tests such counts followed large changes of a gradient, but not always those of about 10%.", "The gradient at Ni1 and Ni2 is less sure than the known error says. In our repeats of gradients over 0.3 × 10²¹ V/m² that passed our other checks, our DFT code's and VASP's sizes differed by over a quarter at 17 of 48 sites of Ni and 12 of 44 of Ir, against 4% of all others."]}, "run_times": {"this_property": ["Our DFT code, r²SCAN+U single point with electric field gradients (40 atoms, 112 k-points, spin-polarised): 47 s on 16 vCPUs (AMD EPYC).", "Our DFT code, r²SCAN+U single point (40 atoms, 112 k-points, spin-polarised): 52 s on 16 vCPUs (AMD EPYC).", "Together these used 26 vCPU-minutes."]}}